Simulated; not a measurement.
{"formula": "NaYTeSe", "space_group": "R3m", "property": "refractive index and optical absorption", "method": {"name": "r²SCAN+rVV10 by independent particles, moved to HSE06's gap, without excitons, local fields, phonons or spin–orbit coupling", "program": "dft", "known_error": "In our tests on 54 crystals with direct gaps over 1.2 eV, it missed the refractive index measured below the gap by 3% on average, while Abbe numbers were about a quarter too high, and absorption near the edge was often only half the measured."}, "notes": ["If p, d or f levels of Te form a band edge, spin–orbit coupling mixes them, which can shrink the spread between polarisations.", "The onsets share the error of HSE06's gap. In our tests on 150 semiconductors to which it gave 1 to 4 eV, HSE06 missed the measured gap by 0.3 eV on average, and was up to about 1 eV too narrow in ionic ones.", "Coordinates of k are in the reciprocal axes of the conventional cell.", "The remaining notes are on the crystal's structure and ground state.", "The gap in r²SCAN+rVV10 is typically 20 to 30% too narrow, by our tests.", "With spin–orbit coupling a gap in r²SCAN+rVV10 is usually too narrow, so it needn't be nearer the real one than the gap without."], "caution": "Some of these results are doubtful; see the notes after them.", "structure": {"cell": {"a": 4.251, "c": 21.505}, "sites": [["Na", "3a", 0, 0, 0], ["Y", "3a", 0, 0, 0.4884], ["Te", "3a", 0, 0, 0.2401], ["Se", "3a", 0, 0, 0.7508]], "relaxed_in": "r²SCAN+rVV10", "starting_structure": "a calculated one from the Alexandria database"}, "values": {"refractive_index_at_long_wavelengths": 2.49, "electronic_permittivity": 6.21, "refractive_index_at_589_nm": 2.73, "refractive_index_at_589_nm_by_polarisation": {"across c": 2.82, "along c": 2.56}, "birefringence_at_long_wavelengths": 0.149, "birefringence_at_589_nm": 0.253, "abbe_number": null, "onset_of_direct_absorption_at_1_per_μm_eV": 3.03, "onset_above_band_gap_eV": 1.07, "onset_of_direct_absorption_at_10_per_μm_eV": 3.1, "direct_absorption_at_589_nm_per_μm": 0, "efficiency_of_an_ideal_solar_cell_0.5_μm_thick_by_direct_absorption_percent": 2.5}, "ground_state": {"method": "r²SCAN+rVV10", "program": "dft", "energy_above_hull_meV_per_atom": 16, "magnetic_order": "none"}, "notes_on_the_results": {"notes": ["Every transition is moved up by 0.45 eV, which makes the least direct gap 3.03 eV, as in HSE06. The band gap in HSE06 is 1.97 eV, and without phonons nothing is absorbed between the two.", "The transition across r²SCAN+rVV10's least direct gap, at the zone-boundary point k = (0, 0.5, 1), is allowed: its Kane energy 2|p|²/m is 1.85 eV, as a mean over polarisations (2.8 across c and 0.00 along c).", "Some polarisation reaches 1 per μm at 3.03 eV, and at 3.26 eV all of them do, a spread of 0.23 eV. By axis, it is first reached at 3.03 eV across c and 3.26 eV along c.", "Up to 10 eV, the mean ε₂, smoothed by 0.1 eV, has peaks of 11 at 3.4 eV and 9.2 at 6.3 eV.", "The mean index rises by 0.2574 from 656 to 486 nm, for an Abbe number of 6.7, which doesn't count, since with phonons the crystal would absorb some of that light across its indirect gap.", "Sunlight (AM1.5G) offers 15.4 mA/cm² above the band gap of 1.97 eV, of which a film 500 nm thick on a mirror, with no reflection at its front, absorbs 1.7 by direct transitions. With only the radiative loss of a perfect absorber with that gap, a film's efficiency would be 2.5%. With so indirect a gap a real film also absorbs with a phonon's help, as silicon does, and could be far more efficient.", "Spin–orbit coupling, which is left out, narrows the least direct gap by 0.15 eV, and may move the onsets by as much."]}, "run_times": {"this_property": ["HSE06 single point with band energies (4 atoms, 108 k-points, bands at 2 k-points): 21 s on 16 vCPUs (Intel Xeon).", "r²SCAN+rVV10 single point with independent-particle optics (4 atoms, 196 k-points, 52 bands, k·p interpolation between the k-points): 23 s on 4 vCPUs (Intel Xeon).", "r²SCAN+rVV10 single point with independent-particle optics (4 atoms, 196 k-points, 1 k-point for the optics, 15 empty bands): 15 s on 4 vCPUs (Intel Xeon).", "Together these used 8.1 vCPU-minutes."]}}